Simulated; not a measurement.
{"formula": "Cd2CoNpO6", "space_group": "P2_1/c", "property": "band gap", "method": {"name": "HSE06, without phonons or spin–orbit coupling", "program": "dft", "known_error": "We have no test on such magnets, and in our tests on four magnetic dioxides of actinides HSE06 missed the measured gap by 0.3 eV on average."}, "notes": ["The least direct gap is taken within one spin.", "Excitations within a partly filled d shell can absorb light far below this gap.", "Spin–orbit coupling, which is left out, splits a partly filled f shell, and may change this gap markedly.", "The remaining notes are on the crystal's structure and ground state.", "A partly filled 5f shell has several states in r²SCAN, and a calculation can end in one that is up to 0.1 eV per atom above the lowest, with another gap and another ranking of the magnetic orders.", "The ground state's moments on neptunium are the spins alone, without the orbital moments that spin–orbit coupling brings. The real moments on neptunium, and their order, may be quite different, or they may vanish.", "r²SCAN puts the filled 5f levels of neptunium too high and the empty ones too low, so the real gap may be much wider than r²SCAN's, as it was by 1.5 to 2 eV in our tests of three dioxides.", "r²SCAN+U can choose the wrong magnetic order, or give one to a crystal that really has none."], "values": {"band_gap_eV": 2.68, "gap_type": "between opposite spins", "valence_top_at": "Γ", "conduction_bottom_at": "Γ", "least_direct_gap_eV": 3.07, "least_direct_gap_at": "Γ", "band_gap_with_spin_orbit_eV": null, "sizes_of_the_largest_moments_within_atomic_spheres_μB": {"Co": 2.59, "Np": 1.15}}, "structure": {"cell": {"a": 5.452, "b": 5.641, "c": 9.696, "beta": 124.25}, "sites": [["Cd", "4e", 0.2602, 0.0507, 0.7484], ["Co", "2a", 0, 0, 0], ["Np", "2d", 0.5, 0, 0.5], ["O", "4e", 0.139, 0.0544, 0.2509], ["O", "4e", 0.2475, 0.6942, 0.0568], ["O", "4e", 0.377, 0.1972, 0.0645]], "relaxed_in": "r²SCAN+U (U = 2.3 eV on Co)", "starting_structure": "a calculated one from the Alexandria database"}, "ground_state": {"method": "r²SCAN+U", "program": "dft", "energy_above_hull_meV_per_atom": 7, "band_gap_eV": 1.82, "band_gap_with_spin_orbit_eV": 1.7, "magnetic_order": "ferromagnetic"}, "notes_on_the_results": {"notes": ["The valence top is in the minority spin, and the conduction bottom in the other.", "HSE06 with spin–orbit coupling isn't set up here for magnets. The change that the coupling makes in r²SCAN+U would leave a gap of 2.57 eV, but what it does to this partly filled shell there needn't hold in HSE06."]}, "run_times": {"this_property": ["HSE06 single point with band energies, 2 runs (20 atoms, 36 k-points, bands at 7 k-points, spin-polarised): 8.1 to 8.2 min each on 16 vCPUs (Intel Xeon).", "PBEsol+U single point, 2 runs (20 atoms, 12 k-points, spin-polarised): 9 to 30 s each on 4 vCPUs (AMD EPYC).", "PBEsol+U search for the lowest filling of the orbitals (20 atoms, 12 k-points, spin-polarised, light settings): 5.4 min on 4 vCPUs (AMD EPYC).", "Together these used 4.8 vCPU-hours."]}}